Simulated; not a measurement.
{"formula": "TbNi10Si2", "space_group": "P4/nmm", "property": "Bader charges", "method": {"name": "r²SCAN, with Bader's analysis of the density", "program": "our DFT code", "known_error": "In our tests on ten compounds of lanthanides with 4f in the core, our DFT code's charge on the lanthanide was 0.03 to 0.08 e higher than VASP's, and no other element's differed by more."}, "notes": ["Sites are numbered by element in the order of the structure's list, and are given only where an element's atoms differ by 0.05 e or more.", "A Bader charge is not an oxidation state: in a salt it's usually smaller, and in an alloy it also counts how the atoms share the space.", "Our own script averages the atoms' charges, and gives any maximum of the density on a bond between two like atoms of a non-metal or metalloid to those atoms.", "Electrons between the atoms, as in an electride, count as an atom's unless the density has a maximum there.", "The remaining notes are on the crystal's structure and ground state.", "Tb is calculated as trivalent, with its 4f electrons held in the core, so their moment and levels are left out. Its PAW file is pslibrary's, regenerated with an added f projector that was set by agreement with VASP."], "caution": "The crystal's structure or ground state is in some doubt; see the notes after the results.", "values": {"mean_charges_e": {"Tb": 1.62, "Ni": -0.24, "Si": 0.37}, "charges_of_unlike_sites_e": {"Ni1": -0.33, "Ni2": -0.34, "Ni3": -0.08}, "mean_basin_volumes_Å3": {"Tb": 14.5, "Ni": 11.6, "Si": 10.9}}, "structure": {"origin_choice": 2, "cell": {"a": 8.097, "c": 4.635}, "sites": [["Tb", "2c", 0.25, 0.25, 0.2194], ["Ni", "4d", 0, 0, 0], ["Ni", "8i", 0.25, 0.0245, 0.7285], ["Ni", "8i", 0.25, 0.6035, 0.2378], ["Si", "4e", 0, 0, 0.5]], "relaxed_in": "r²SCAN", "starting_structure": "a measured one from the Crystallography Open Database"}, "ground_state": {"method": "r²SCAN", "program": "our DFT code", "energy_above_hull_meV_per_atom": 16, "magnetic_order_without_4f_moments": "ferromagnetic", "kind_of_order_is_decided_in_this_method": false}, "notes_on_the_results": {"notes": ["The remaining notes are on the crystal's structure and ground state.", "The magnetic order is undecided, since the lowest states are too close to rank with confidence. DFT often gives a metal weak moments, outside its 4f shells, that the real one lacks, so this one's may not be real. In the real crystal, ordered 4f spins can induce such weak moments, and set their order."]}, "run_times": {"this_property": ["Our DFT code, r²SCAN single point with Bader charges (26 atoms, 288 k-points, spin-polarised): 2.7 min on 16 vCPUs (AMD EPYC)."]}}